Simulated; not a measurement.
{"formula": "FeSO4", "space_group": "Pnma", "property": "relaxed structure and ground state", "method": {"name": "vdW-DF3-opt2", "program": "VASP 6.6.1", "in_general": "The crystal is relaxed with density functional theory in VASP, a plane-wave PAW code, using vdW-DF3-opt2, a nonlocal van der Waals functional, with spin. DFT starts from a learned potential's guess (PET-MAD or PET-OMat) where that lies near the starting structure, and from the starting structure too where the guess goes far. A few collinear magnetic orders are tried wherever a moment survives, and the relaxation keeps the starting symmetry unless such an order lowers it. All this is at 0 K, for perfectly ordered crystals, without zero-point energy, spin–orbit coupling or a Hubbard U. VASP gives the energies, forces and stresses, and our own optimiser moves the atoms and the cell, with the stress corrected for the finite cutoff.", "caveats": ["This functional's exchange is a GGA's, which makes a magnetic insulator's gap far too narrow, or closes it. In our test rev-vdW-DF2 gave NiCl₂ 1.0 eV, where HSE06 gave 4.2."]}, "notes": ["This functional's exchange is a GGA's, which makes a magnetic insulator's gap far too narrow, or closes it. In our test rev-vdW-DF2 gave NiCl₂ 1.0 eV, where HSE06 gave 4.2."], "structure": {"cell": {"a": 8.732, "b": 6.732, "c": 4.801}, "sites": [["Fe", "4a", 0, 0, 0], ["S", "4c", 0.1778, 0.25, 0.4759], ["O", "4c", 0.1221, 0.25, 0.771], ["O", "4c", 0.3512, 0.25, 0.4645], ["O", "8d", 0.1249, 0.0662, 0.3362]], "relaxed_in": "vdW-DF3-opt2", "starting_structure": "a measured one from the Crystallography Open Database", "before_relaxation": {"space_group": "Pnma", "cell": {"a": 8.704, "b": 6.801, "c": 4.787}, "sites": [["Fe", "4a", 0, 0, 0], ["S", "4c", 0.1782, 0.25, 0.4766], ["O", "4c", 0.1222, 0.25, 0.7681], ["O", "4c", 0.3496, 0.25, 0.4686], ["O", "8d", 0.1259, 0.0708, 0.3377]]}}, "values": {"volume_Å3_per_atom": 11.76, "density_g_per_cm3": 3.58, "formation_energy_eV_per_atom": -1.309, "band_gap_eV": 0.18, "least_direct_gap_eV": 0.18, "magnetic_order": "antiferromagnetic", "net_spin_moment_μB_per_formula_unit": 0.0, "largest_atomic_spin_moment_μB": 3.3}, "measured": ["Measured at an unlisted temperature: a = 8.704 Å, b = 6.801 Å and c = 4.787 Å (Weil, Acta Crystallographica E, 2007; COD 2216658). The relaxed volume is 0.4% smaller. In the measured cell, the relaxed fractional coordinates put every atom within 0.04 Å of its measured place."], "notes_on_the_results": {"notes": ["Relaxed FeSO₄: space group Pnma, 24 atoms in the primitive cell, 11.76 Å³ per atom, 3.58 g/cm³", "Neighbours: Fe has 6 O (2 at 2.00, 2 at 2.13 and 2 at 2.28 Å) [FeO₆ octahedron, uneven bonds, angles 75 to 105°]. S has 4 O (2 at 1.48, 1 at 1.50 and 1 at 1.52 Å). O1 has 1 S at 1.50 Å and 2 Fe at 2.28 Å. O2 has 1 S at 1.52 Å and 2 Fe at 2.13 Å. O3 has 1 S at 1.48 Å and 1 Fe at 2.00 Å (S–O–Fe 136°). The shortest Fe–Fe distance is 3.37 Å.", "Formation energy: −1.309 eV per atom, from ferromagnetic bcc Fe (space group Im-3m), orthorhombic S₈ (space group Fddd) and O₂ molecules.", "Magnetism: antiferromagnetic, with no net moment. Spins are parallel out to 4.80 Å, and opposed in all of the Fe–Fe pairs at 4.98 Å and in none at 5.86 Å. The spins form alternating (100) layers, 4.4 Å apart. The moments within atomic spheres, whose radii are about 0.4 of each atom's shortest bond and so grow with it, are Fe ±3.30, O1 ±0.05, O2 ±0.05, O3 ±0.04 μB.", "No state is clearly lower than this one, of those found from 13 collinear starts. On the structure relaxed from parallel spins, rougher runs with fewer k-points give the states these energies in meV per Fe, by the share of Fe–Fe pairs that are opposed: none at 3.37 Å, all at 4.80 Å and half at 4.98 Å, −13.5; this order (none at 3.37 Å, none at 4.80 Å and all at 4.98 Å), −11.0; none at 3.37 Å, none at 4.80 Å and half at 4.98 Å, −5.7; half at 3.37 Å, none at 4.80 Å and half at 4.98 Å, −1.3; parallel, 0; all at 3.37 Å, none at 4.80 Å and none at 4.98 Å, +0.6. With the full k-points, and relaxed only where that promised a gain, this state lies 10.9 meV per Fe below parallel spins. Relaxing this order promised next to no gain, so its structure is the one to which the parallel start relaxed. The list leaves out further states, from −0.8 up.", "Band gap (vdW-DF3-opt2): 0.18 eV, direct, at the zone-boundary point k = (0, 0, 0.5). The valence bands are as high at the zone-boundary point k = (0.5, 0, 0.5), to within 0.01 eV. Here k is in the reciprocal axes of the conventional cell."]}, "run_times": {"this_calculation": ["VASP, vdW-DF3-opt2 single point, 20 runs: from 64 s (24 atoms, 36 k-points, light settings) to 24 min (48 atoms, 48 k-points, spin-polarised) on 32 vCPUs, summing to 2.4 h.", "The learned potential PET-OMat, finite-difference Hessian to precondition DFT's relaxation (24 atoms): 9 s on 4 vCPUs (Intel Xeon).", "VASP, vdW-DF3-opt2 relaxation (24 atoms, 36 k-points, spin-polarised, 4 steps): 8.8 min on 32 vCPUs (Intel Xeon).", "VASP, vdW-DF3-opt2 single point with band energies (24 atoms, 96 k-points, bands at 219 k-points, spin-polarised): 34 min on 32 vCPUs (AMD EPYC).", "Together these used 98 vCPU-hours."]}}